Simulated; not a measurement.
{"formula": "Rh2WIn", "space_group": "P4/mmm", "property": "relaxed structure and formation energy", "method": {"name": "r²SCAN", "program": "dft", "known_error": "On alloys and other crystals with few anions or none in our tests, it missed measured formation enthalpies by 0.05 eV per atom and volumes by 1.5% on average. Its competing phases and elements may have used any of our builds. Put on one zero, their energies agreed within 0.13 meV per atom in nine of ten, but about one magnetic run in fifty ended in another state."}, "notes": ["A learned potential took the relaxation's first steps, and DFT finished it. No distortion of lower symmetry was looked for, except any that an order of spins or orbitals brings, so the crystal may be unstable against one.", "The values with spin–orbit coupling rest on a further run, with no atom moved. All the others leave it out.", "The hull is built from a list of measured and predicted phases of these elements, in the same method. Most of those were relaxed by a learned potential and then loosely by DFT, which in a few left the potential's cell as it was.", "In our tests the cohesive energies of 22 transition metals missed by 0.4 eV per atom on average, and a compound carries its elements' errors in proportion.", "The states at the Fermi level are averaged over about 0.1 eV.", "Our list of phases has no other structure of this formula, so none was compared."], "values": {"formation_energy_eV_per_atom": -0.293, "energy_above_hull_meV_per_atom": 64, "cohesive_energy_eV_per_atom": 5.6, "band_gap_eV": 0.0, "states_at_fermi_level_per_eV_per_atom": 0.48, "unenhanced_sommerfeld_coefficient_mJ_per_K2_per_mol_of_atoms": 1.13, "density_g_per_cm3": 13.49, "volume_Å3_per_atom": 15.52, "magnetic_order": "none", "formation_energy_with_spin_orbit_eV_per_atom": -0.285, "band_gap_with_spin_orbit_eV": 0.0, "states_at_fermi_level_with_spin_orbit_per_eV_per_atom": 0.49, "dimensions_of_bonding": 3, "is_polar": false, "nearest_neighbours_Å": {"Rh–W": 2.7, "Rh–In": 2.84}, "neighbours": {"Rh": "4 W at 2.70 Å, 4 In at 2.84 Å and 4 Rh at 2.86 Å [cuboctahedron]", "W": "8 Rh at 2.70 Å and 4 W at 2.86 Å [cuboctahedron]", "In": "8 Rh at 2.84 Å and 4 In at 2.86 Å [cuboctahedron]"}, "shortest_distances_of_other_pairs_Å": {"W–In": 3.78}, "lowest_mixture_of_other_formulas": [{"formula": "RhIn", "space_group": "Pm-3m", "share_of_atoms": 0.5, "formation_energy_eV_per_atom": -0.515, "structure_is_from": "the Materials Project"}, {"formula": "WRh2", "space_group": "Pnma", "share_of_atoms": 0.375, "formation_energy_eV_per_atom": -0.264, "structure_is_from": "Alexandria"}, {"formula": "W", "share_of_atoms": 0.125}], "energy_above_that_mixture_meV_per_atom": 64}, "structure": {"cell": {"a": 2.864, "c": 7.57}, "sites": [["Rh", "2g", 0, 0, 0.2368], ["W", "1c", 0.5, 0.5, 0], ["In", "1d", 0.5, 0.5, 0.5]], "relaxed_in": "r²SCAN", "before_relaxation": {"source": "a calculated one from the Alexandria database", "space_group": "P4/mmm", "cell": {"a": 2.889, "c": 7.66}, "sites": [["Rh", "2g", 0, 0, 0.2344], ["W", "1c", 0.5, 0.5, 0], ["In", "1d", 0.5, 0.5, 0.5]]}}, "notes_on_the_results": {"notes": ["The formation energy is relative to fcc Rh, bcc W and tetragonal In.", "No lower state came from starting with parallel or opposed spins."]}, "run_times": {"relaxation_and_ground_state": ["The learned potential PET-MAD, first guess at the structure, which DFT may not use (4 atoms): 14 s on 4 vCPUs (Intel Xeon).", "r²SCAN single point, 10 runs: from 6 s (4 atoms, 486 k-points, light settings) to 17 s (8 atoms, 288 k-points, spin-polarised, light settings) on 4 vCPUs (AMD EPYC), summing to 94 s.", "r²SCAN relaxation (4 atoms, 588 k-points, 5 steps): 11 s on 4 vCPUs (AMD EPYC).", "r²SCAN relaxation (4 atoms, 3,380 k-points, 6 steps): 13 s on 16 vCPUs (AMD EPYC).", "r²SCAN single point with band energies (4 atoms, 726 k-points, bands at 288 k-points): 11 s on 4 vCPUs (AMD EPYC).", "r²SCAN single point with density of states (4 atoms, 2,250 k-points): 18 s on 4 vCPUs (AMD EPYC).", "r²SCAN+SOC single point with density of states (4 atoms, 2,250 k-points): 14 s on 16 vCPUs (AMD EPYC).", "Together these used 17 vCPU-minutes."]}}